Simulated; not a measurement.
{"formula": "La2V2N5", "space_group": "C2/m", "property": "orbital make-up of the electronic states", "method": {"name": "r²SCAN, with Löwdin's projections of the states", "program": "our DFT code", "known_error": "In our tests on 61 crystals, our DFT code and VASP agreed within 0.05 eV on a centre and 1 point on a share nine times in ten, but another choice of orbitals often changes a share by 10 to 60% of itself, and typically moves a centre by 0.1 eV, or by 0.3 for an early metal's d and 0.7 for a metal's p."}, "notes": ["Our DFT code projects the states on free atoms' orbitals, made orthogonal by Löwdin's method, and our own script averages over energy, so counts and shares are approximate.", "A shell's centre is the mean energy of the middle 80% of its filled states, over all its element's atoms, and its marks are the means around their 10% and 90% points. Its count includes its share of the bonds, so a formally empty shell has one too.", "What a shell has below the lowest energy that is counted, as in the 2s bands of N, O and F, is left out, so its count can be short.", "Energies are from the Fermi level, and states are counted down to −12 eV. A shell may have gaps between its marks, so its centre is a mean and needn't be a level. Weight in a distant band can pull a mark far out, and the centre too.", "Densities of states are of both spins, and are converged to about 5%, except beside narrow peaks and in dips. Those at the Fermi level are averaged over about 0.1 eV, so beside a steep edge they take in its tail.", "The rest of the states lies in shells that aren't named, such as most elements' outer s, or in no orbital, as between the atoms. Most metals' empty p shells aren't projected on, so their neighbours' counts and shares take in part of that weight.", "The d shell of La is wide enough to take in part of the neighbours' states, so its weight in the filled states and at the Fermi level can be too high.", "The f shell of La is empty in the free atom, so its count is mixed in from other states, and its weight in the filled states and at the Fermi level depends much on the projection."], "structure": {"cell": {"a": 10.923, "b": 4.016, "c": 5.833, "beta": 108.75}, "sites": [["La", "4i", 0.4039, 0, 0.6887], ["V", "4i", 0.1619, 0, 0.8924], ["N", "2a", 0, 0, 0], ["N", "4i", 0.1563, 0, 0.5935], ["N", "4i", 0.3403, 0, 0.0595]], "relaxed_in": "r²SCAN", "starting_structure": "a calculated one from the Alexandria database"}, "values": {"filled_shells": {"La 5d": {"electrons_per_atom": 1.3, "centre_eV": -3.99, "lower_mark_eV": -5.5, "upper_mark_eV": -1.8}, "La 4f": {"electrons_per_atom": 0.2, "centre_eV": -2.88, "lower_mark_eV": -4.9, "upper_mark_eV": -1.4}, "V 3d": {"electrons_per_atom": 3.2, "centre_eV": -4.26, "lower_mark_eV": -5.7, "upper_mark_eV": -1.4}, "N 2p": {"electrons_per_atom": 4.0, "centre_eV": -3.9, "lower_mark_eV": -5.6, "upper_mark_eV": -2.0}}, "states_at_the_fermi_level_per_eV_per_atom": 0.31, "mean_states_per_eV_per_atom_in_ranges_from_the_fermi_level": {"−1.5 to 0 eV": 0.077, "−0.3 to 0 eV": 0.25, "0 to 0.3 eV": 0.34, "0 to 1.5 eV": 0.64}, "shares_at_the_fermi_level_percent": {"V 3d": 57, "N 2p": 22, "La 5d": 15, "La 4f": 3, "the rest": 3}, "states_at_the_fermi_level_per_eV_per_atom_of_its_element": {"La 5d": 0.21, "La 4f": 0.045, "V 3d": 0.79, "N 2p": 0.12}}, "ground_state": {"method": "r²SCAN", "program": "our DFT code", "energy_above_hull_meV_per_atom": 70, "magnetic_order": "none"}, "notes_on_the_results": {"notes": ["Within 1.5 eV of the Fermi level the density of states, per eV and atom and averaged over about 0.1 eV, is highest (1.26) at +1.35 eV. Unaveraged, it is under 0.002, as in a gap or a very light band, from about −1.33 to −1.08 eV."]}, "run_times": {"this_property": ["Our DFT code, r²SCAN single point with density of states (9 atoms, 700 k-points, 3,888-point k-mesh for the density of states): 67 s on 16 vCPUs (Intel Xeon)."]}}